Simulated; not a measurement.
{"formula": "KRuBr5", "space_group": "P-1", "property": "orbital make-up of the electronic states", "method": {"name": "r²SCAN+rVV10, with Löwdin's projections of the states", "program": "our DFT code", "known_error": "In our tests on 61 crystals, our DFT code and VASP agreed within 0.05 eV on a centre and 1 point on a share nine times in ten, but another choice of orbitals often changes a share by 10 to 60% of itself, and typically moves a centre by 0.1 eV, or by 0.3 for an early metal's d and 0.7 for a metal's p."}, "notes": ["Our DFT code projects the states on free atoms' orbitals, made orthogonal by Löwdin's method, and our own script averages over energy, so counts and shares are approximate.", "A shell's centre is the mean energy of the middle 80% of its filled states, over all its element's atoms, and its marks are the means around their 10% and 90% points. Its count includes its share of the bonds, so a formally empty shell has one too.", "Energies are from the valence-band top, and states are counted down to −12 eV, or −17 for K 3p and Br 4p. A shell may have gaps between its marks, so its centre is a mean and needn't be a level. Weight in a distant band can pull a mark far out, and the centre too.", "The shares of the highest filled and the lowest empty state are means over any states that are degenerate with them. Those within 0.3 eV can differ, since a flatter band nearby can outweigh that state.", "The rest of the states lies in shells that aren't named, such as most elements' outer s, or in no orbital, as between the atoms. Most metals' empty p shells aren't projected on, so their neighbours' counts and shares take in part of that weight.", "These states are calculated without spin–orbit coupling, which would split Br 4p.", "The remaining notes are on the crystal's structure and ground state.", "Without a U, the gap in r²SCAN+rVV10 of a compound with moments on an open d shell can be several times too narrow.", "r²SCAN+rVV10 can choose the wrong magnetic order, or give one to a crystal that really has none."], "caution": "The crystal's structure or ground state is in some doubt; see the notes after the results.", "values": {"filled_shells": {"K 3p": {"electrons_per_atom": 6.0, "centre_eV": -12.79, "lower_mark_eV": -12.8, "upper_mark_eV": -12.7}, "Ru 4d": {"electrons_per_atom": 6.6, "centre_eV": -3.04, "lower_mark_eV": -4.8, "upper_mark_eV": -0.5}, "Br 4p": {"electrons_per_atom": 5.3, "centre_eV": -2.36, "lower_mark_eV": -4.6, "upper_mark_eV": -0.7}}, "shares_within_0.3_eV_of_the_valence_band_top_percent": {"Ru 4d": 51, "Br 4p": 48, "the rest": 2}, "shares_within_0.3_eV_of_the_conduction_band_bottom_percent": {"Ru 4d": 63, "Br 4p": 35, "the rest": 2}, "shares_of_the_highest_filled_state_percent": {"Ru 4d": 50, "Br 4p": 49, "the rest": 1}, "shares_of_the_lowest_empty_state_percent": {"Ru 4d": 60, "Br 4p": 38, "the rest": 2}}, "structure": {"cell": {"a": 7.085, "b": 7.124, "c": 9.143, "alpha": 97.41, "beta": 105.91, "gamma": 110.44}, "sites": [["K", "2i", 0.2566, 0.5994, 0.3052], ["Ru", "1a", 0, 0, 0], ["Ru", "1b", 0, 0, 0.5], ["Br", "2i", 0.1745, 0.0664, 0.2941], ["Br", "2i", 0.1779, 0.7575, 0.9679], ["Br", "2i", 0.1926, 0.3821, 0.6205], ["Br", "2i", 0.3149, 0.9483, 0.6463], ["Br", "2i", 0.3207, 0.2871, 0.0154]], "relaxed_in": "r²SCAN+rVV10", "starting_structure": "a calculated one from the Alexandria database"}, "ground_state": {"method": "r²SCAN+rVV10", "program": "our DFT code", "energy_above_hull_meV_per_atom": 31, "magnetic_order": "antiferromagnetic"}, "notes_on_the_results": {"notes": ["The highest energy at which K 3p holds most of the states is −12.73 eV, and the next band begins 6.90 eV above that.", "The remaining notes are on the crystal's structure and ground state.", "The crystal's relaxation began in space group C2/c with 14 atoms in the primitive cell, and didn't keep that symmetry.", "The ground state leaves out spin–orbit coupling, which is strong on Ru, and can change or remove the moments, and with them the order and any gap."]}, "run_times": {"this_property": ["Our DFT code, r²SCAN+rVV10 single point with density of states (28 atoms, 48 k-points, 280-point k-mesh for the density of states, spin-polarised): 8.7 min on 16 vCPUs (Intel Xeon)."]}}